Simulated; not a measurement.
{"formula": "MgZr2Ir2", "space_group": "P4/mbm", "property": "orbital make-up of the electronic states", "method": {"name": "r²SCAN, with Löwdin's projections of the states", "program": "our DFT code", "known_error": "In our tests on 61 crystals, our DFT code and VASP agreed within 0.05 eV on a centre and 1 point on a share nine times in ten, but another choice of orbitals often changes a share by 10 to 60% of itself, and typically moves a centre by 0.1 eV, or by 0.3 for an early metal's d and 0.7 for a metal's p."}, "notes": ["Our DFT code projects the states on free atoms' orbitals, made orthogonal by Löwdin's method, and our own script averages over energy, so counts and shares are approximate.", "A shell's centre is the mean energy of the middle 80% of its filled states, over all its element's atoms, and its marks are the means around their 10% and 90% points. Its count includes its share of the bonds, so a formally empty shell has one too.", "Energies are from the Fermi level, and states are counted down to −12 eV, or −17 for Zr 4d. A shell may have gaps between its marks, so its centre is a mean and needn't be a level. Weight in a distant band can pull a mark far out, and the centre too.", "Densities of states are of both spins, and are converged to about 5%, except beside narrow peaks and in dips. Those at the Fermi level are averaged over about 0.1 eV, so beside a steep edge they take in its tail.", "The rest of the states lies in shells that aren't named, such as most elements' outer s, or in no orbital, as between the atoms. Most metals' empty p shells aren't projected on, so their neighbours' counts and shares take in part of that weight.", "These states are calculated without spin–orbit coupling, which would split Ir 5d."], "structure": {"cell": {"a": 7.745, "c": 3.164}, "sites": [["Mg", "2a", 0, 0, 0], ["Zr", "4h", 0.1575, 0.6575, 0.5], ["Ir", "4g", 0.3607, 0.8607, 0]], "relaxed_in": "r²SCAN", "starting_structure": "a calculated one from the Alexandria database"}, "values": {"filled_shells": {"Zr 4d": {"electrons_per_atom": 3.1, "centre_eV": -2.73, "lower_mark_eV": -4.8, "upper_mark_eV": -0.3}, "Ir 5d": {"electrons_per_atom": 8.1, "centre_eV": -3.0, "lower_mark_eV": -4.5, "upper_mark_eV": -1.6}}, "states_at_the_fermi_level_per_eV_per_atom": 0.68, "mean_states_per_eV_per_atom_in_ranges_from_the_fermi_level": {"−1.5 to 0 eV": 0.52, "−0.3 to 0 eV": 0.72, "0 to 0.3 eV": 0.73, "0 to 1.5 eV": 0.6}, "shares_at_the_fermi_level_percent": {"Zr 4d": 54, "Ir 5d": 21, "the rest": 25}, "states_at_the_fermi_level_per_eV_per_atom_of_its_element": {"Zr 4d": 0.92, "Ir 5d": 0.35}}, "ground_state": {"method": "r²SCAN", "program": "our DFT code", "energy_above_hull_meV_per_atom": 54, "magnetic_order": "none"}, "notes_on_the_results": {"notes": ["Within 1.5 eV of the Fermi level the density of states, per eV and atom and averaged over about 0.1 eV, is highest (0.79) at −0.25 eV. It stays above half of that from −0.58 to +0.53 eV. Within 1.5 eV of the Fermi level it is lowest (0.29) at +0.65 eV."]}, "run_times": {"this_property": ["Our DFT code, r²SCAN single point with density of states (10 atoms, 275 k-points, 1,701-point k-mesh for the density of states): 25 s on 16 vCPUs (Intel Xeon)."]}}